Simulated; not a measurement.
{"formula": "AuRhS2", "space_group": "R-3m", "property": "Bader charges", "method": {"name": "r²SCAN, with Bader's analysis of the density", "program": "our DFT code", "known_error": "In our tests on over 100 crystals, our DFT code's and VASP's mean charges of an element differed by 0.01 e in the median, and by about 0.3 e at most, in perchlorates, where our DFT code's match a calculation with all the electrons."}, "notes": ["A Bader charge is not an oxidation state: in a salt it's usually smaller, and in an alloy it also counts how the atoms share the space.", "Our own script averages the atoms' charges, and gives any maximum of the density on a bond between two like atoms of a non-metal or metalloid to those atoms.", "The values leave out spin–orbit coupling."], "structure": {"cell": {"a": 3.548, "c": 20.897}, "sites": [["Au", "3a", 0, 0, 0], ["Rh", "3b", 0, 0, 0.5], ["S", "6c", 0, 0, 0.1099]], "relaxed_in": "r²SCAN", "starting_structure": "a calculated one from the Open Quantum Materials Database"}, "values": {"mean_charges_e": {"Au": 0.16, "Rh": 0.64, "S": -0.4}, "mean_basin_volumes_Å3": {"Au": 25.9, "Rh": 13.9, "S": 18.1}}, "ground_state": {"method": "r²SCAN", "program": "our DFT code", "energy_above_hull_meV_per_atom": 0, "magnetic_order": "none"}, "notes_on_the_results": {"notes": ["The remaining notes are on the crystal's structure and ground state.", "At its size, the gap in r²SCAN is typically 20 to 40% too narrow, by our tests, and can be under half the real one."]}, "run_times": {"this_property": ["Our DFT code, r²SCAN single point with Bader charges (4 atoms, 578 k-points): 10 s on 4 vCPUs (AMD EPYC)."]}}